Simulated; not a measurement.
{"formula": "CuZn2Ta2O8", "space_group": "C2/c", "property": "band gap", "method": {"name": "HSE06, without phonons or spin–orbit coupling, but for the values that name the coupling", "program": "dft", "known_error": "In our tests on nine magnetic oxides of copper, HSE06's gap was always wider than the measured one, by 1.4 eV on average."}, "notes": ["Excitations within a partly filled d shell can absorb light far below this gap.", "That is with the moments along c, and is only an estimate, since a magnet's band edges may be other states in the two methods.", "The remaining notes are on the crystal's structure and ground state.", "r²SCAN can choose the wrong magnetic order, or give one to a crystal that really has none."], "caution": "The crystal's structure or ground state is in some doubt; see the notes after the results.", "structure": {"cell": {"a": 19.015, "b": 5.929, "c": 5.16, "beta": 91.93}, "sites": [["Cu", "4e", 0, 0.1441, 0.25], ["Zn", "8f", 0.2207, 0.1535, 0.2393], ["Ta", "8f", 0.1148, 0.3404, 0.73], ["O", "8f", 0.0572, 0.132, 0.5624], ["O", "8f", 0.0706, 0.3859, 0.0617], ["O", "8f", 0.1809, 0.3994, 0.4373], ["O", "8f", 0.1922, 0.1441, 0.8644]], "relaxed_in": "r²SCAN", "starting_structure": "a calculated one from the Materials Project"}, "values": {"band_gap_eV": 3.37, "gap_type": "direct", "valence_top_at": "Γ", "conduction_bottom_at": "Γ", "least_direct_gap_eV": 3.37, "band_gap_with_spin_orbit_eV": 3.37, "sizes_of_the_largest_moments_within_atomic_spheres_μB": {"Cu": 0.78}}, "ground_state": {"method": "r²SCAN", "program": "dft", "energy_above_hull_meV_per_atom": 43, "band_gap_eV": 0.85, "band_gap_with_spin_orbit_eV": 0.85, "magnetic_order": "ferromagnetic", "kind_of_order_is_decided_in_this_method": false}, "notes_on_the_results": {"notes": ["Both edges belong to the minority spin.", "Spin–orbit coupling doesn't change the gap in r²SCAN on this structure, and so is taken not to change HSE06's.", "The remaining notes are on the crystal's structure and ground state.", "The magnetic order is undecided, since the lowest states are too close to rank with confidence."]}, "run_times": {"this_property": ["HSE06 single point with band energies (26 atoms, 24 k-points, bands at 2 k-points, spin-polarised): 60 s on 16 vCPUs (AMD EPYC)."]}}